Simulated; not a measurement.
{"formula": "MgTiZn2", "space_group": "Fm-3m", "property": "optical response and colour of a metal", "method": {"name": "r²SCAN", "program": "our DFT code", "known_error": "In our tests on 21 metals, its reflectance near 633 nm missed the measured one by 4 percentage points in the median, but by 19 to 28 in copper, TiN and AuAl₂, and in an earlier test by 38 in VN."}, "notes": ["The spectrum is that of independent particles, without local fields or spin–orbit coupling. The free electrons' damping isn't calculated, but taken as 0.1 eV. The transitions between bands are smeared by 0.1 eV, and their lifetimes, which would smooth peaks and dips, are left out.", "A reflectance is a flat surface's at normal incidence, and the colour is that of its mirror reflection in daylight. They and ε are means over polarisations. The film is free-standing and has that mean ε, and the sunlight is AM1.5G. The sphere is far smaller than the wavelength, and a value for a range is a mean over photon energy.", "The lowest plasmon is taken as the first energy at which ε₁ rises through zero with an ε₂ under 2, or under 5 if that zero is sharp. The strongest peak of energy loss can lie far higher. Over 8 eV ε₁ often grazes zero, so the plasmon can be many eV wide, and another zero could have counted. Its energy hasn't been tested against measurement."], "caution": "The crystal's structure or ground state is in some doubt; see the notes after the results.", "values": {"unscreened_plasma_energy_of_free_electrons_eV": 3.8, "lowest_plasmon_eV": 13.6, "interband_onset_eV": null, "reflectance_percent": {"450 nm": 45, "550 nm": 50, "633 nm": 49, "650 nm": 49}, "permittivity_at_633_nm": {"ε1": 2.0, "ε2": 17}, "interband_ε2": {"0.5 eV": 79, "0.75 eV": 50, "1 eV": 25, "1.25 eV": 19, "1.5 eV": 18, "2 eV": 17, "3 eV": 10, "5 eV": 15}, "colour_CIELAB": {"L*": 76, "a*": -4, "b*": 5, "C*": 6}, "sunlight_absorbed_by_an_opaque_piece_percent": 45, "daylight_through_a_10_nm_film_percent": 27, "absorption_of_a_small_sphere_in_water_um2_per_um3": {"400 to 700 nm": 18, "700 to 1350 nm": 7.1}, "mean_interband_ε2_from_800_to_2500_nm": 35}, "structure": {"cell": {"a": 6.332}, "sites": [["Mg", "4a", 0, 0, 0], ["Ti", "4b", 0.5, 0.5, 0.5], ["Zn", "8c", 0.25, 0.25, 0.25]], "relaxed_in": "r²SCAN", "starting_structure": "a calculated one from the Open Quantum Materials Database"}, "ground_state": {"method": "r²SCAN", "program": "our DFT code", "energy_above_hull_meV_per_atom": 100, "magnetic_order": "none"}, "repeats": [{"of": "a metal's optical spectrum", "report": ["Where the record gives no value, any figure that this repeat has for it isn't a value either.", "Optical spectrum by independent particles, in VASP with r²SCAN, on the structure that r²SCAN relaxed in our DFT code, without local fields or spin–orbit coupling. It takes from our DFT code what the highest bands add to ε₁. The free electrons' damping isn't calculated, but taken as 0.1 eV. VASP smears the transitions by 0.12 eV, against 0.1 in our DFT code, so more of the lowest ones' absorption can show at 0.5 eV.", "The free electrons' plasma energy is 3.81 eV. The mean ε₁ first rises through zero at 1.66 eV, but with an ε₂ of 17 that is too damped to count as a plasmon. The lowest zero that is sharp, or has little loss, is the plasmon at 13.70 eV.", "The transitions between bands give a mean ε₂ of 77 at 0.5 eV, 25 at 1 eV, 16 at 2 eV, 10 at 3 eV and 15 at 5 eV. Up to 8 eV, it has a peak of 20 at 4.5 eV. It is already over 1 at 0.3 eV, the lowest energy that is looked at, so no onset is given. A clear window, in which it stays under 1 just above the plasmon, is looked for only where the plasmon lies under 5 eV.", "At 633 nm (1.96 eV) the mean ε is 1.8 + 16i, which carries no surface plasmon at this wavelength, so that the quality −ε₁/ε₂ counts as 0, and a flat surface reflects 48%, as a mean over polarisations.", "It reflects 45% at 450 nm, 50% at 550 nm and 49% at 650 nm. In daylight that is a lightness L* of 76, with a* = −4 (red is positive and green negative) and b* = 5 (yellow is positive and blue negative), for a chroma of 6.", "An opaque piece absorbs 45% of sunlight (AM1.5G), and a free film 10 nm thick would pass 27% of daylight.", "A sphere of it in water, far smaller than the wavelength, has a cross-section for absorption, in μm² for each μm³, of 18 from 400 to 700 nm and 7.1 from 700 to 1350 nm, as means over photon energy. Between 0.5 and 5 eV its most prominent peak is at 3.18 eV, where it is 31 and ε is 0.93 + 8.6i. The sphere's plasmon needs ε₁ near −3.5 and a small ε₂.", "From 800 to 2500 nm the transitions between bands give a mean ε₂ of 35. Within that range their ε₂ is 77 at 0.5 eV, 49 at 0.75 eV, 25 at 1 eV, 19 at 1.25 eV and 18 at 1.5 eV.", "These values are from the mean of the spectra on several k-meshes, whose plasma energies are 3.8, 3.8 and 3.8 eV."]}], "notes_on_the_results": {"notes": ["The mean ε₁ first rises through zero at 1.69 eV, but with an ε₂ of 17 that is too damped to count as a plasmon. The lowest zero that is sharp, or has little loss, is the plasmon at 13.60 eV.", "Up to 8 eV, the mean ε₂ of the transitions between bands has a local peak of 20 at 4.6 eV. It is already over 1 at 0.3 eV, the lowest energy that is looked at, so no onset is given. A clear window, in which it stays under 1 just above the plasmon, is looked for only where the plasmon lies under 5 eV.", "Between 0.5 and 5 eV, a small sphere of it in water absorbs with its most prominent peak at 3.16 eV, where its cross-section for each volume is 31 μm² per μm³ and ε is 0.86 + 8.8i. The sphere's plasmon needs ε₁ near −3.5 and a small ε₂.", "The remaining notes are on the crystal's structure and ground state.", "Another structure of this formula, one from Alexandria in space group P4/mmm, lies 40 meV per atom below the crystal."]}, "run_times": {"this_property": ["Our DFT code, r²SCAN single point with independent-particle optics (4 atoms, 1,024 k-points, 49 bands, k·p interpolation between the k-points): 23 s on 4 vCPUs (Intel Xeon)."]}}